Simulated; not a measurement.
{"formula": "NaReO4", "space_group": "I4_1/a", "property": "Seebeck coefficient against doping and temperature", "of": {"carriers": "electrons"}, "method": {"name": "Boltzmann equation at a constant relaxation time, on HSE06's bands with spin–orbit coupling, as our own script fitted them to its levels and r²SCAN's", "program": "The DFT code and BoltzTraP2 26.3.1", "known_error": "In our only tests with gaps over 1 eV in r²SCAN, on three oxides and TiCoSb, whose gaps reach 2.2 eV, it fell short of all 14 measured coefficients, typically by a third."}, "notes": ["BoltzTraP2 interpolated the bands from 46 k-points that symmetry leaves distinct, and misses further points near the edges by about 2 meV.", "Each mass is that of one parabolic band with as many electrons and the same conductivity or Seebeck coefficient.", "The values without an axis are for grains of all orientations side by side.", "While one sign of carrier conducts, the coefficient depends on how the relaxation time changes with energy, and not on its length. The second set of values has scattering in proportion to the density of states, which in doped crystals missed measurements by more, nearly always falling short, and sometimes had the wrong sign.", "The highest power factor is sought among the dopings of 10¹⁷ to 10²¹ per cm³ that give the coefficient the carriers' own sign, and leave the Fermi level within 0.5 eV of the gap.", "Doping only moves the Fermi level in the static crystal's bands, which is crude at 10²¹ per cm³. Phonon drag and polarons are left out, and whether the crystal can be so doped or so heated isn't calculated.", "The remaining notes are on the crystal's structure and ground state.", "The gap in r²SCAN is typically 20 to 30% too narrow, by our tests."], "structure": {"origin_choice": 2, "cell": {"a": 5.345, "c": 11.575}, "sites": [["Na", "4a", 0, 0.25, 0.125], ["Re", "4b", 0, 0.25, 0.625], ["O", "16f", 0.1351, 0.0188, 0.7094]], "relaxed_in": "r²SCAN", "starting_structure": "a calculated one from the Materials Project"}, "values": {"net_doping_per_cm3": [1e+18, 1e+19, 1e+20, 1e+21], "seebeck_coefficient_microvolt_per_K": {"300 K": [-642, -444, -249, -81], "600 K": [-720, -522, -325, -138], "900 K": [-767, -568, -370, -179]}, "seebeck_coefficient_with_scattering_by_density_of_states_microvolt_per_K": {"300 K": [-596, -398, -207, -47], "600 K": [-672, -473, -276, -88], "900 K": [-715, -517, -319, -125]}, "seebeck_coefficient_by_axis_microvolt_per_K": {"a": {"300 K": [-637, -439, -244, -79], "600 K": [-718, -520, -323, -139], "900 K": [-768, -570, -372, -182]}, "c": {"300 K": [-664, -466, -270, -90], "600 K": [-728, -529, -331, -132], "900 K": [-760, -561, -363, -164]}}, "conductivity_over_relaxation_time_1e18_per_ohm_m_s": {"300 K": [0.0093, 0.093, 0.93, 8.5], "600 K": [0.008, 0.08, 0.79, 7.0], "900 K": [0.0063, 0.063, 0.62, 5.5]}, "conductivity_over_relaxation_time_by_axis_1e18_per_ohm_m_s": {"a": {"300 K": [0.012, 0.12, 1.2, 10], "600 K": [0.0097, 0.097, 0.96, 8.4], "900 K": [0.0076, 0.076, 0.75, 6.7]}, "c": {"300 K": [0.0047, 0.047, 0.48, 5.4], "600 K": [0.0046, 0.046, 0.46, 4.3], "900 K": [0.0036, 0.036, 0.36, 3.2]}}, "fermi_level_above_the_conduction_band_bottom_eV": {"300 K": [-0.13, -0.07, 0.0, 0.1], "600 K": [-0.32, -0.2, -0.07, 0.08], "900 K": [-0.53, -0.35, -0.17, 0.03]}, "conductivity_mass_in_electron_masses": {"300 K": [3.0, 3.0, 3.0, 3.3], "600 K": [3.5, 3.5, 3.5, 4.0], "900 K": [4.5, 4.5, 4.5, 5.1]}, "seebeck_mass_in_electron_masses": {"300 K": [3.1, 3.1, 3.1, 2.8], "600 K": [2.9, 2.9, 2.9, 2.7], "900 K": [2.8, 2.8, 2.8, 2.7]}, "highest_power_factor_over_relaxation_time_1e10_W_per_m_K2_s": {"300 K": 7.3, "600 K": 14, "900 K": 18}, "doping_at_that_power_factor_per_cm3": {"300 K": 4e+20, "600 K": 6e+20, "900 K": 1e+21}, "seebeck_coefficient_at_that_power_factor_microvolt_per_K": {"300 K": -150, "600 K": -173, "900 K": -182}, "gap_of_these_bands_eV": 5.09}, "ground_state": {"method": "r²SCAN", "program": "dft", "energy_above_hull_meV_per_atom": 0, "magnetic_order": "none"}, "notes_on_the_results": {"notes": ["The bands are r²SCAN's, corrected by a fit to HSE06's own levels at 40 k-points. Near the edges the fit misses a point that is left out of it by about 3 meV, on average.", "The bands have a gap of 5.09 eV, against a gap of 4.01 eV in r²SCAN with spin–orbit coupling.", "Within 0.3 eV of their bottom, the conduction bands have minima at Γ (one valley), at the zone-boundary point k = (0, 0, 1) (one valley, 0.28 eV higher) and at Γ (one valley, 0.28 eV higher). Here k is in the reciprocal axes of the conventional cell. Valleys with a barrier of under 15 meV between them count as one."]}, "run_times": {"this_property": ["r²SCAN+SOC single point with band energies, 3 runs (12 atoms, 75 k-points): from 5 s (bands at 6 k-points) to 11 s (bands at 31 k-points) on 16 vCPUs (AMD EPYC), summing to 24 s.", "Gaussian-process model of a hybrid's correction to the bands, 3 runs: 1 s each on 4 vCPUs (AMD EPYC), summing to 3 s.", "HSE06+SOC single point with band energies, 2 runs (12 atoms, 3×3×3 k-mesh, light settings): 56 s (bands at 19 k-points) and 71 s (bands at 15 k-points) on 16 vCPUs (AMD EPYC).", "BoltzTraP2, band interpolation and Boltzmann transport (12 atoms, 13 bands, 46 irreducible k-points): 6 s on 4 vCPUs (AMD EPYC).", "BoltzTraP2, band interpolation and search for valleys (12 atoms, 13 bands, 46 irreducible k-points): 2 s on 4 vCPUs (AMD EPYC).", "Together these used 41 vCPU-minutes."]}}